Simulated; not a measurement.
{"formula": "Tb2Fe3Si5", "space_group": "P4/mnc", "property": "magnetic moments under pressure", "method": {"name": "r²SCAN, from cells of slightly less and more volume with the shape and atoms relaxed, at 0 K", "program": "our DFT code", "known_error": "In our tests of r²SCAN on three strongly magnetic metals, the net moment's fall with pressure was within 12% of the measured one in two of them, but three times too small in YFe₂, and in 29 crystals whose d ln m/d ln V was 1 or more, another meta-GGA found no magnetic order in half, and typically differed by a factor of two in the rest; none of those tests used our PAW files with 4f in the core."}, "notes": ["The remaining notes are on the crystal's structure and ground state.", "Tb is calculated as trivalent, with its 4f electrons held in the core, so their moment and levels are left out. Its PAW file is pslibrary's, regenerated with an added f projector that was set by agreement with VASP.", "r²SCAN puts the magnetic metals Cr, Fe and Co too low in energy beside many of their compounds, so one that has been made can seem unstable, most of all where that element is among its competing phases.", "r²SCAN can give a metal moments that are too large, or that the real one lacks, and can choose the wrong order."], "structure": {"cell": {"a": 10.313, "c": 5.511}, "sites": [["Tb", "8h", 0.0686, 0.2369, 0], ["Fe", "4d", 0, 0.5, 0.25], ["Fe", "8h", 0.3539, 0.624, 0], ["Si", "4e", 0, 0, 0.2764], ["Si", "8g", 0.1778, 0.6778, 0.25], ["Si", "8h", 0.1784, 0.4804, 0]], "relaxed_in": "r²SCAN", "starting_structure": "a calculated one from the Materials Project"}, "values": {"log_moment_slope_with_log_volume": 6.21, "hydrostatic_bulk_modulus_GPa": 139}, "ground_state": {"method": "r²SCAN", "program": "our DFT code", "energy_above_hull_meV_per_atom": 6, "magnetic_order_without_4f_moments": "antiferromagnetic"}, "notes_on_the_results": {"notes": ["With 2% less and more volume (steps of 0.02 in ln V), and the shape and atoms relaxed, in the same magnetic order, the pressure changes by +2.92 and −2.64 GPa, which is a bulk modulus of 139 GPa. Each 1% of volume changes a by 0.29% and c by 0.42%.", "The integral of the spin density's size, which is 0.28 μB per atom, changes by −12.09% when squeezed and by +12.75% when stretched, so d ln m/d ln V is 6.21."]}, "run_times": {"this_property": ["Our DFT code, r²SCAN relaxation in a fixed cell, 6 runs (80 atoms, 80 k-points, spin-polarised): from 3.1 min (4 steps) to 15 min (5 steps) on 16 vCPUs, summing to 43 min."]}}